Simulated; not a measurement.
{"material": "amorphous SiO₂/largely crystalline HfO₂ with an oxide layer of 75% Ga and 25% Te", "family": "dipole layers between amorphous silica and largely crystalline hafnia", "design": {"dopant": "Te", "codopant": "Ga", "share": 75}, "added_cations_1e14_per_cm2": {"Ga": 5.44, "Te": 1.81}, "method": "Learned potentials made this structure. NEP89 quenched the two films, and PET-MAD relaxed them, and then, with every mass set to 25 u, melted the middle of the stack at 5000 K, held it at 3200 K for 4.5 ps, cooled it to 1400 K in 9 ps and then to 100 K, and relaxed it. r²SCAN at 500 eV (PAW, Γ point, dipole correction) then relaxed it for up to 12 steps, towards 0.12 eV/Å. Atoms tagged 0 stayed where the potentials put them, and those tagged 2 moved as one body. The undoped stacks' and crystalline oxides' values were calculated beforehand in the DFT code, with the same PAW files. A threshold shift is the vacuum step of a blank, which is the same stack with a layer of HfO₂, less this stack's.", "check_against_measurements": "This method missed its check: for six elements, differences between mean shifts were 0.32 V off, where 0.25 was allowed and predicting no change gives 0.44. That supports a large change's direction, and not its size. The other quantities are unchecked. No measured shift was compared for Ga. No measured shift was compared for Te.", "limits": "There is no silicon channel, gate metal or fixed charge, and the layer was put at the interface by hand. The potentials have no explicit long-range electrostatics. PET-MAD's energies favour large dipoles more than r²SCAN's do, so it probably exaggerates differences between layers. The slab's free faces can set its gap. The melt's height is fixed by an assumed volume for each oxide, which the added thickness mostly repeats.", "note": "This is one small glass. Its step scatters from glass to glass by 0.6 to 1.2 V, depending on the layer, so only the mean of many is a prediction. A state's shares are as the DFT code divides it among the atoms, and another division would give other shares.", "zero_of_the_shifts": "The blank only adds HfO₂ to HfO₂, which should shift nothing, yet its vacuum step lies 0.26 ± 0.05 V from that of the stack with no layer, for an unknown cause. So the zero of these shifts is unsure by about that much, and those from the blank were mostly more negative than the measured ones. This layer's mean shift is negative from the blank and positive from the stack with no layer, so the calculation doesn't show which way it moves a threshold.", "threshold_shift_of_all_cells_V": {"mean": -0.071, "standard_error": 0.067, "cells": 128, "mean_from_the_stack_with_no_layer": 0.193}, "r2SCAN": {"vacuum_step_hafnia_less_silica_eV": -0.64, "slab_gap_eV": 3.769, "highest_filled_state_shares": {"O": 0.95, "Si": 0.0, "Hf": 0.05, "Ga": 0.0, "Te": 0.0}, "lowest_empty_state_shares": {"O": 0.5, "Si": 0.03, "Hf": 0.07, "Ga": 0.2, "Te": 0.21}, "threshold_shift_V": -1.189, "largest_force_left_eV_per_angstrom": 0.067, "dopants": {"Ga": {"effective_coordination_number": 4.17, "oxygen_bond_angstrom": 1.887, "share_of_its_oxygens_on_Si": 0.33, "share_of_its_oxygens_on_Hf": 0.71}, "Te": {"effective_coordination_number": 3.39, "oxygen_bond_angstrom": 1.933, "share_of_its_oxygens_on_Si": 0.14, "share_of_its_oxygens_on_Hf": 0.86}}, "Si_O_Si_bridges": 44, "oxygens_on_one_Si": 8, "O_O_bonds": 0}, "structure_from_the_learned_potentials": {"cell_angstrom": [10.5, 10.5, 29.0], "elements": "O O Si O O Si O O O O Si Si O Si O O Si Si Si O Si O O O Si Si O O O O Si Si O O O O Si O O O O O Si O Si Si O Si O O O O Si O O O O O O O O Si O Si Si Si O O Si O O O O O Hf O O O O O O Hf Hf Hf Hf O Hf Hf O O O O O O O Hf O Hf O O O O O O Hf O Hf Hf O O Hf O Hf O O O O O Hf Hf Hf O O Hf O O O Hf O O O Hf Hf O O Hf O O O O Hf Hf O O Ga O Ga O Te Ga O Ga O O O O O O O Ga O O Ga O Te", "tags": "100111001101111001110010100101000110100000010100001100010110011111110101211221212111122111112222212112211222112221221111111122221112212212112222111111111111111111111", "positions_angstrom": [[8.893, 7.016, 12.116], [4.109, 6.675, 7.473], [1.584, 4.051, 7.996], [8.974, 9.694, 12.192], [6.561, 6.043, 11.233], [1.523, 4.307, 11.169], [2.352, 7.379, 5.719], [8.678, 5.124, 7.613], [2.775, 3.611, 11.95], [8.761, 3.649, 9.709], [1.629, 8.667, 6.44], [7.691, 5.901, 12.381], [3.473, 7.073, 12.866], [1.541, 8.836, 9.663], [6.705, 0.596, 11.879], [1.655, 8.47, 8.066], [7.398, 9.168, 8.529], [2.922, 6.74, 11.408], [8.144, 0.239, 11.274], [6.252, 3.383, 14.13], [3.836, 0.393, 6.298], [2.869, 3.189, 7.528], [10.327, 2.74, 16.175], [0.127, 3.354, 7.832], [5.453, 4.132, 15.336], [7.943, 5.652, 6.249], [7.91, 9.407, 5.429], [0.14, 8.538, 10.506], [6.96, 10.434, 7.609], [2.65, 8.03, 10.497], [5.672, 6.67, 7.892], [6.789, 10.482, 5.988], [5.194, 10.15, 5.748], [2.033, 10.395, 9.674], [4.636, 10.312, 10.32], [5.534, 3.272, 6.654], [9.85, 8.349, 11.956], [0.074, 8.82, 5.952], [6.182, 8.06, 8.588], [6.534, 6.389, 6.561], [7.602, 4.289, 5.376], [2.514, 9.981, 6.046], [3.943, 3.288, 6.298], [3.429, 2.085, 9.987], [9.007, 8.393, 6.155], [5.157, 0.14, 11.824], [3.984, 0.674, 7.903], [2.973, 6.073, 6.467], [8.116, 2.613, 7.279], [3.692, 1.853, 5.544], [0.169, 3.562, 11.609], [1.72, 4.283, 9.581], [9.042, 3.619, 8.127], [3.614, 4.779, 5.644], [7.008, 1.477, 5.344], [4.014, 5.891, 10.571], [8.846, 6.849, 5.602], [1.542, 5.875, 11.588], [8.312, 4.384, 12.21], [8.65, 8.45, 7.753], [5.913, 5.393, 8.86], [3.497, 0.579, 9.433], [8.879, 1.693, 11.326], [9.106, 3.311, 11.253], [4.0, 2.754, 11.34], [5.46, 5.213, 10.403], [6.786, 6.223, 13.741], [5.285, 3.685, 10.937], [7.038, 2.917, 6.113], [7.89, 9.878, 9.901], [1.665, 5.462, 7.218], [4.402, 1.52, 12.33], [0.528, 5.95, 23.65], [9.417, 4.256, 18.372], [2.679, 4.229, 19.49], [8.169, 7.692, 21.641], [5.448, 0.696, 21.836], [1.425, 4.131, 17.684], [8.213, 2.44, 23.596], [2.505, 2.423, 15.746], [0.523, 2.451, 23.655], [3.055, 0.678, 16.172], [2.846, 7.72, 19.468], [0.087, 6.008, 18.16], [5.53, 5.884, 18.429], [0.521, 9.453, 23.657], [6.921, 4.191, 23.223], [8.03, 7.668, 19.494], [6.828, 10.178, 17.49], [4.098, 4.335, 18.079], [6.819, 9.261, 19.827], [9.366, 6.066, 20.003], [8.169, 4.189, 21.638], [8.213, 9.437, 23.602], [5.448, 4.196, 21.833], [1.671, 7.702, 23.227], [0.198, 0.698, 21.839], [2.714, 0.688, 19.523], [2.919, 7.708, 21.641], [3.967, 2.475, 19.959], [6.979, 7.21, 17.655], [8.169, 0.688, 21.643], [5.448, 7.699, 21.835], [9.227, 2.202, 19.929], [8.28, 10.105, 16.17], [0.196, 7.701, 21.841], [4.333, 2.447, 22.122], [6.919, 7.692, 23.226], [4.162, 0.672, 17.94], [10.251, 9.262, 15.929], [1.669, 0.701, 23.231], [8.218, 5.936, 23.596], [9.584, 2.446, 22.125], [6.43, 1.525, 19.45], [5.772, 2.444, 23.65], [2.964, 9.453, 23.601], [1.541, 7.812, 17.8], [1.582, 0.461, 17.686], [5.272, 2.596, 18.356], [0.266, 9.366, 18.284], [10.399, 2.494, 18.251], [9.423, 9.394, 19.948], [1.594, 9.454, 19.791], [8.029, 0.5, 19.532], [2.92, 4.199, 21.637], [2.969, 5.951, 23.591], [2.966, 2.454, 23.599], [9.586, 5.945, 22.124], [9.483, 7.75, 18.012], [7.304, 8.694, 15.075], [4.059, 5.962, 19.993], [9.582, 9.448, 22.128], [6.918, 0.691, 23.228], [9.37, 0.557, 17.845], [5.776, 5.945, 23.647], [4.336, 5.948, 22.119], [6.619, 4.031, 18.68], [0.198, 4.196, 21.839], [1.486, 2.424, 19.542], [6.807, 6.107, 19.949], [1.674, 4.199, 23.226], [4.332, 9.448, 22.126], [5.771, 9.444, 23.654], [2.919, 0.705, 21.644], [4.755, 6.364, 13.873], [1.586, 5.958, 19.556], [8.072, 4.531, 19.72], [4.485, 7.816, 18.216], [1.087, 8.246, 15.004], [6.716, 7.037, 15.807], [5.33, 2.756, 16.295], [5.42, 9.465, 18.592], [4.973, 7.633, 15.211], [4.916, 0.352, 15.142], [6.151, 5.287, 16.28], [4.074, 9.567, 19.979], [5.035, 9.362, 12.764], [0.134, 5.702, 16.149], [0.445, 8.379, 13.191], [5.523, 9.229, 14.484], [7.795, 0.991, 14.987], [4.154, 4.852, 14.694], [6.173, 1.722, 14.85], [2.265, 9.708, 15.009], [1.146, 3.996, 15.707]]}, "structure_after_r2SCAN": {"cell_angstrom": [10.5, 10.5, 29.0], "elements": "O O Si O O Si O O O O Si Si O Si O O Si Si Si O Si O O O Si Si O O O O Si Si O O O O Si O O O O O Si O Si Si O Si O O O O Si O O O O O O O O Si O Si Si Si O O Si O O O O O Hf O O O O O O Hf Hf Hf Hf O Hf Hf O O O O O O O Hf O Hf O O O O O O Hf O Hf Hf O O Hf O Hf O O O O O Hf Hf Hf O O Hf O O O Hf O O O Hf Hf O O Hf O O O O Hf Hf O O Ga O Ga O Te Ga O Ga O O O O O O O Ga O O Ga O Te", "tags": "100111001101111001110010100101000110100000010100001100010110011111110101211221212111122111112222212112211222112221221111111122221112212212112222111111111111111111111", "positions_angstrom": [[9.127, 6.952, 12.047], [4.109, 6.675, 7.473], [1.584, 4.051, 7.996], [9.124, 9.621, 12.147], [6.859, 5.9, 11.118], [1.674, 4.238, 11.155], [2.352, 7.379, 5.719], [8.678, 5.124, 7.613], [2.928, 3.552, 11.941], [8.804, 3.61, 9.712], [1.629, 8.667, 6.44], [7.95, 5.824, 12.3], [3.499, 7.056, 13.007], [1.66, 8.774, 9.663], [6.859, 0.554, 11.986], [1.655, 8.47, 8.066], [7.398, 9.168, 8.529], [3.034, 6.697, 11.503], [8.263, 0.178, 11.279], [6.576, 3.29, 13.795], [3.836, 0.393, 6.298], [2.869, 3.189, 7.528], [10.911, 2.523, 15.889], [0.127, 3.354, 7.832], [5.892, 4.0, 15.094], [7.943, 5.652, 6.249], [7.91, 9.407, 5.429], [0.233, 8.494, 10.415], [6.96, 10.434, 7.609], [2.743, 7.91, 10.489], [5.672, 6.67, 7.892], [6.789, 10.482, 5.988], [5.194, 10.15, 5.748], [2.187, 10.312, 9.748], [4.83, 10.312, 10.252], [5.534, 3.272, 6.654], [10.033, 8.3, 11.89], [0.074, 8.82, 5.952], [6.182, 8.06, 8.588], [6.534, 6.389, 6.561], [7.602, 4.289, 5.376], [2.514, 9.981, 6.046], [3.943, 3.288, 6.298], [3.517, 2.048, 9.986], [9.007, 8.393, 6.155], [5.313, 0.054, 11.786], [3.984, 0.674, 7.903], [2.973, 6.073, 6.467], [8.116, 2.613, 7.279], [3.692, 1.853, 5.544], [0.35, 3.408, 11.507], [1.826, 4.319, 9.563], [9.042, 3.619, 8.127], [3.614, 4.779, 5.644], [7.008, 1.477, 5.344], [4.238, 5.88, 10.813], [8.846, 6.849, 5.602], [1.68, 5.786, 11.647], [8.597, 4.324, 12.216], [8.65, 8.45, 7.753], [5.913, 5.393, 8.86], [3.608, 0.542, 9.449], [9.008, 1.619, 11.273], [9.27, 3.227, 11.216], [4.142, 2.681, 11.33], [5.618, 5.152, 10.426], [7.04, 6.183, 13.62], [5.42, 3.606, 10.896], [7.038, 2.917, 6.113], [7.897, 9.853, 9.912], [1.665, 5.462, 7.218], [4.523, 1.416, 12.289], [1.175, 5.728, 23.359], [10.058, 4.024, 18.097], [3.316, 4.006, 19.209], [8.815, 7.47, 21.35], [6.094, 0.474, 21.545], [2.05, 3.921, 17.364], [8.859, 2.218, 23.304], [3.112, 2.246, 15.467], [1.169, 2.229, 23.364], [3.59, 0.498, 15.886], [3.458, 7.501, 19.176], [0.72, 5.777, 17.877], [6.153, 5.656, 18.162], [1.168, 9.231, 23.365], [7.567, 3.969, 22.932], [8.667, 7.443, 19.206], [7.354, 10.015, 17.179], [4.728, 4.108, 17.806], [7.464, 9.04, 19.525], [10.014, 5.838, 19.712], [8.815, 3.967, 21.346], [8.859, 9.215, 23.31], [6.094, 3.974, 21.542], [2.317, 7.48, 22.936], [0.844, 0.476, 21.548], [3.336, 0.484, 19.24], [3.565, 7.486, 21.349], [4.609, 2.26, 19.677], [7.578, 7.036, 17.365], [8.815, 0.466, 21.352], [6.094, 7.477, 21.544], [9.877, 1.98, 19.644], [8.806, 10.019, 15.875], [0.842, 7.479, 21.549], [4.979, 2.225, 21.831], [7.565, 7.47, 22.935], [4.718, 0.519, 17.632], [10.76, 9.11, 15.7], [2.315, 0.479, 22.939], [8.864, 5.714, 23.305], [10.23, 2.224, 21.833], [7.065, 1.328, 19.191], [6.418, 2.222, 23.359], [3.61, 9.231, 23.309], [2.154, 7.605, 17.512], [2.13, 0.297, 17.415], [5.904, 2.369, 18.073], [0.863, 9.15, 17.998], [11.036, 2.256, 17.958], [10.058, 9.183, 19.655], [2.232, 9.242, 19.485], [8.65, 0.297, 19.273], [3.566, 3.977, 21.346], [3.616, 5.729, 23.3], [3.613, 2.232, 23.308], [10.232, 5.723, 21.833], [10.113, 7.508, 17.735], [7.794, 8.589, 14.79], [4.696, 5.738, 19.71], [10.228, 9.226, 21.836], [7.564, 0.469, 22.936], [9.928, 0.357, 17.556], [6.422, 5.723, 23.356], [4.982, 5.726, 21.827], [7.262, 3.812, 18.372], [0.844, 3.974, 21.548], [2.122, 2.223, 19.258], [7.454, 5.88, 19.661], [2.32, 3.977, 22.934], [4.978, 9.226, 21.834], [6.417, 9.222, 23.362], [3.565, 0.483, 21.352], [4.916, 6.345, 13.885], [2.229, 5.736, 19.259], [8.71, 4.305, 19.429], [5.098, 7.58, 17.951], [1.559, 8.117, 14.726], [7.186, 6.922, 15.545], [5.93, 2.61, 16.022], [6.053, 9.213, 18.312], [5.402, 7.61, 15.113], [5.45, 0.247, 14.841], [6.616, 5.152, 16.018], [4.722, 9.37, 19.677], [5.264, 9.175, 12.588], [0.724, 5.474, 15.858], [0.727, 8.362, 13.011], [6.032, 9.11, 14.239], [8.33, 0.937, 14.72], [4.524, 4.724, 14.573], [6.69, 1.623, 14.516], [2.726, 9.572, 14.706], [1.704, 3.792, 15.405]]}, "run_times": ["melt and quench of 2 cells with the learned potential PET-MAD, 64 runs (165 atoms): 2,039 to 6,008 s each on 4 vCPUs (AMD EPYC, Intel Xeon).", "r²SCAN relaxation, 128 runs (165 atoms): 120 to 684 s each on 16 vCPUs (AMD EPYC, Intel Xeon).", "HSE06 single point, 4 runs (165 atoms): 611 to 783 s each on 16 vCPUs (AMD EPYC)."]}